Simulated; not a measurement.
{"material": "amorphous SiO₂/largely crystalline HfO₂ with an oxide layer of Nb, at 3.6×10¹⁴ cations/cm²", "family": "thinner and thicker dipole layers between amorphous silica and largely crystalline hafnia", "design": {"dopant": "Nb", "codopant": null, "share": 50, "cations": 4}, "added_cations_1e14_per_cm2": {"Nb": 3.63}, "method": "Learned potentials made this structure. NEP89 quenched the two films, and PET-MAD relaxed them, and then, with every mass set to 25 u, melted the middle of the stack at 5000 K, held it at 3200 K for 4.5 ps, cooled it to 1400 K in 9 ps and then to 100 K, and relaxed it. r²SCAN at 500 eV (PAW, Γ point, dipole correction) then relaxed it for up to 12 steps, towards 0.12 eV/Å. Atoms tagged 0 stayed where the potentials put them, and those tagged 2 moved as one body. The undoped stacks' and crystalline oxides' values were calculated beforehand in the DFT code, with the same PAW files. A threshold shift is the vacuum step of a blank, which is the same stack with a layer of HfO₂, less this stack's. The blank's layer has as many cations as this one. What HSE06 adds to the blank is taken from a blank with eight. No cell was tested for whether bonds still join the silica to the hafnia.", "check_against_measurements": "At this dose the method failed its check. With La, Al and Y, mean shifts from the blank were 0.165 V off, where predicting no shift gives 0.166, though the three came out in the measured order. From the stack with no layer, which wasn't the check's zero, they were 0.05 V off. The measured values were interpolated or scaled from other doses, and the other elements and quantities are unchecked at this one. No measured shift was compared for Nb.", "limits": "There is no silicon channel, gate metal or fixed charge, and the layer was put at the interface by hand. The potentials have no explicit long-range electrostatics. PET-MAD's energies favour large dipoles more than r²SCAN's do, so it probably exaggerates differences between layers. The slab's free faces can set its gap. The melt's height is fixed by an assumed volume for each oxide, which the added thickness mostly repeats.", "note": "This is one small glass. Its step scatters from glass to glass by 0.6 to 1.2 V, depending on the layer, so only the mean of many is a prediction. A state's shares are as the DFT code divides it among the atoms, and another division would give other shares.", "zero_of_the_shifts": "The blank only adds HfO₂ to HfO₂, which should shift nothing, yet its vacuum step lies 0.21 ± 0.05 V from that of the stack with no layer, for an unknown cause. So the zero of these shifts is unsure by about that much, and those from the blank were mostly more negative than the measured ones.", "threshold_shift_of_all_cells_V": {"mean": -0.245, "standard_error": 0.067, "cells": 128, "mean_from_the_stack_with_no_layer": -0.032}, "r2SCAN": {"vacuum_step_hafnia_less_silica_eV": -0.602, "slab_gap_eV": 3.504, "highest_filled_state_shares": {"Si": 0.0, "O": 0.94, "Hf": 0.04, "Nb": 0.02}, "lowest_empty_state_shares": {"Si": 0.0, "O": 0.3, "Hf": 0.06, "Nb": 0.65}, "threshold_shift_V": -0.087, "largest_force_left_eV_per_angstrom": 0.118, "dopants": {"Nb": {"effective_coordination_number": 4.84, "oxygen_bond_angstrom": 1.93, "share_of_its_oxygens_on_Si": 0.2, "share_of_its_oxygens_on_Hf": 0.75}}, "Si_O_Si_bridges": 46, "oxygens_on_one_Si": 4, "O_O_bonds": 0}, "structure_from_the_learned_potentials": {"cell_angstrom": [10.5, 10.5, 28.0], "elements": "Si O O O O O O O O O Si O Si O O Si Si Si O O O O Si O O O O O Si O O Si O O O Si Si O O O O O O O O Si O Si O O Si Si Si O Si Si Si Si O O Si O O Si O O O Si O O Si O O O Hf Hf Hf O O Hf Hf O O O O Hf O O O Hf O O Hf O O O Hf O O Hf Hf Hf O Hf O O O O Hf O Hf O O O Hf Hf O O O O Hf O Hf O Hf O O O O Hf O O O O O O O Hf O O O O Hf Hf Nb O O O O O O Nb O O O Nb O Nb", "tags": "10111111100010110000100100100100111111000100100010111111100011001100011121121111111122221112121212122121122122222111212221212212122211211121122211111111111111", "positions_angstrom": [[6.619, 4.339, 11.629], [1.604, 3.578, 8.528], [8.787, 1.574, 9.738], [0.458, 2.825, 10.649], [7.576, 5.649, 11.826], [8.081, 9.584, 9.579], [7.258, 0.417, 11.674], [5.871, 4.619, 10.195], [5.507, 9.394, 10.446], [5.848, 6.997, 8.891], [1.526, 3.075, 6.995], [8.261, 9.441, 5.264], [8.302, 1.615, 11.306], [1.726, 1.472, 6.93], [9.894, 6.807, 11.825], [0.851, 6.892, 10.956], [8.939, 3.014, 5.91], [4.393, 4.19, 6.937], [9.164, 0.213, 7.387], [5.529, 4.785, 5.878], [4.058, 1.084, 10.301], [5.599, 0.946, 6.092], [9.341, 0.075, 5.769], [8.878, 5.222, 15.97], [7.541, 5.536, 7.448], [2.897, 3.779, 6.331], [4.38, 2.024, 12.754], [0.413, 10.182, 5.507], [8.28, 0.438, 8.707], [2.026, 7.54, 11.859], [4.138, 5.215, 8.17], [7.196, 8.347, 5.896], [1.183, 5.388, 10.456], [7.564, 8.234, 11.648], [0.627, 0.109, 10.058], [0.558, 1.3, 11.196], [1.393, 9.339, 9.371], [5.535, 4.291, 12.838], [1.435, 9.415, 7.747], [3.192, 10.084, 5.859], [8.231, 4.339, 5.206], [9.691, 1.228, 12.092], [5.116, 2.912, 7.633], [6.744, 0.899, 8.422], [8.442, 6.739, 9.6], [7.1, 5.345, 5.888], [7.702, 2.66, 6.934], [7.386, 6.855, 8.392], [2.914, 9.263, 9.932], [7.171, 6.848, 5.208], [1.576, 3.846, 10.113], [4.929, 5.766, 9.505], [3.367, 1.93, 11.503], [7.514, 2.998, 11.52], [4.274, 10.104, 9.681], [8.348, 6.899, 11.195], [7.058, 9.545, 10.845], [1.708, 10.411, 6.491], [7.702, 8.119, 7.425], [9.097, 1.572, 5.118], [4.791, 3.192, 13.834], [3.027, 5.87, 13.322], [4.488, 10.1, 8.088], [6.295, 1.896, 7.23], [0.629, 7.946, 9.747], [1.979, 1.206, 11.986], [5.653, 8.899, 5.914], [4.717, 10.113, 6.479], [10.487, 3.394, 6.421], [2.97, 3.398, 10.856], [3.513, 6.898, 12.172], [3.998, 6.338, 10.708], [4.674, 5.919, 22.882], [9.015, 5.749, 18.669], [5.143, 5.979, 17.509], [6.113, 9.422, 21.355], [10.41, 2.138, 17.49], [6.338, 2.416, 19.2], [1.301, 7.896, 17.278], [7.793, 0.588, 18.746], [2.605, 7.668, 18.763], [9.312, 7.761, 17.202], [3.599, 2.435, 18.873], [0.444, 6.57, 15.066], [2.233, 5.921, 22.83], [0.863, 2.421, 21.35], [9.925, 9.421, 22.882], [4.998, 0.672, 21.064], [4.098, 7.768, 17.301], [5.153, 2.353, 17.53], [1.186, 9.454, 19.294], [10.247, 7.671, 21.067], [9.365, 5.858, 14.125], [5.0, 7.67, 21.068], [7.761, 7.202, 14.203], [10.249, 4.172, 21.066], [10.412, 9.377, 17.732], [2.233, 2.421, 22.823], [6.431, 5.837, 19.19], [8.779, 4.169, 22.459], [6.116, 2.421, 21.36], [7.821, 4.186, 18.876], [9.925, 5.92, 22.881], [7.929, 7.553, 18.727], [3.686, 5.908, 18.964], [4.999, 4.17, 21.067], [2.274, 0.668, 20.868], [6.471, 0.623, 17.252], [0.864, 5.922, 21.356], [2.233, 9.424, 22.828], [3.526, 4.168, 22.456], [7.484, 2.423, 22.838], [7.527, 4.166, 20.875], [5.523, 9.083, 15.468], [2.457, 4.256, 18.535], [0.14, 6.12, 17.153], [7.526, 0.676, 20.875], [0.62, 4.007, 17.327], [7.526, 7.67, 20.874], [4.674, 9.42, 22.879], [3.527, 0.669, 22.453], [6.742, 4.066, 17.161], [6.113, 5.919, 21.357], [1.225, 0.582, 17.223], [3.528, 7.669, 22.457], [7.483, 9.424, 22.828], [8.91, 9.333, 19.168], [2.276, 4.172, 20.869], [8.194, 4.183, 13.773], [8.778, 7.67, 22.458], [9.927, 2.419, 22.879], [10.247, 0.67, 21.064], [1.177, 5.969, 19.092], [6.334, 9.47, 19.162], [4.674, 2.418, 22.882], [1.124, 2.33, 19.199], [0.51, 4.387, 13.9], [2.569, 0.676, 18.751], [7.484, 5.922, 22.83], [8.883, 2.462, 18.801], [4.054, 0.59, 17.183], [2.276, 7.67, 20.873], [0.864, 9.421, 21.354], [8.779, 0.67, 22.458], [7.748, 3.63, 15.444], [2.243, 5.512, 16.506], [3.737, 9.453, 18.978], [5.889, 2.793, 15.004], [3.396, 3.63, 14.546], [9.206, 0.428, 17.286], [4.735, 7.699, 12.895], [2.037, 5.035, 14.68], [6.534, 7.679, 17.36], [9.052, 2.502, 15.875], [4.208, 4.134, 17.276], [5.929, 7.589, 14.478], [5.355, 6.132, 15.4], [5.18, 9.445, 17.537]]}, "structure_after_r2SCAN": {"cell_angstrom": [10.5, 10.5, 28.0], "elements": "Si O O O O O O O O O Si O Si O O Si Si Si O O O O Si O O O O O Si O O Si O O O Si Si O O O O O O O O Si O Si O O Si Si Si O Si Si Si Si O O Si O O Si O O O Si O O Si O O O Hf Hf Hf O O Hf Hf O O O O Hf O O O Hf O O Hf O O O Hf O O Hf Hf Hf O Hf O O O O Hf O Hf O O O Hf Hf O O O O Hf O Hf O Hf O O O O Hf O O O O O O O Hf O O O O Hf Hf Nb O O O O O O Nb O O O Nb O Nb", "tags": "10111111100010110000100100100100111111000100100010111111100011001100011121121111111122221112121212122121122122222111212221212212122211211121122211111111111111", "positions_angstrom": [[6.669, 4.288, 11.56], [1.604, 3.578, 8.528], [8.843, 1.544, 9.72], [0.471, 2.851, 10.648], [7.671, 5.557, 11.789], [8.083, 9.577, 9.571], [7.324, 0.377, 11.684], [5.91, 4.619, 10.148], [5.522, 9.407, 10.463], [5.848, 6.997, 8.891], [1.526, 3.075, 6.995], [8.261, 9.441, 5.264], [8.347, 1.577, 11.284], [1.726, 1.472, 6.93], [9.94, 6.774, 11.814], [0.902, 6.899, 10.977], [8.939, 3.014, 5.91], [4.393, 4.19, 6.937], [9.164, 0.213, 7.387], [5.529, 4.785, 5.878], [4.015, 1.092, 10.175], [5.599, 0.946, 6.092], [9.341, 0.075, 5.769], [9.002, 4.823, 15.84], [7.541, 5.536, 7.448], [2.897, 3.779, 6.331], [4.513, 1.916, 12.573], [0.413, 10.182, 5.507], [8.28, 0.438, 8.707], [2.09, 7.486, 11.907], [4.138, 5.215, 8.17], [7.196, 8.347, 5.896], [1.221, 5.407, 10.429], [7.578, 8.184, 11.641], [0.685, 0.146, 10.039], [0.596, 1.325, 11.188], [1.421, 9.351, 9.377], [5.612, 4.208, 12.786], [1.435, 9.415, 7.747], [3.192, 10.084, 5.859], [8.231, 4.339, 5.206], [9.734, 1.227, 12.082], [5.116, 2.912, 7.633], [6.744, 0.899, 8.422], [8.45, 6.738, 9.593], [7.1, 5.345, 5.888], [7.702, 2.66, 6.934], [7.386, 6.855, 8.392], [2.939, 9.231, 9.932], [7.171, 6.848, 5.208], [1.595, 3.862, 10.108], [4.944, 5.753, 9.487], [3.397, 1.921, 11.419], [7.522, 2.942, 11.385], [4.287, 10.084, 9.676], [8.393, 6.861, 11.198], [7.082, 9.514, 10.853], [1.708, 10.411, 6.491], [7.702, 8.119, 7.425], [9.097, 1.572, 5.118], [4.914, 3.02, 13.711], [3.063, 5.667, 13.226], [4.488, 10.1, 8.088], [6.295, 1.896, 7.23], [0.654, 7.978, 9.798], [2.018, 1.234, 11.971], [5.653, 8.899, 5.914], [4.717, 10.113, 6.479], [10.487, 3.394, 6.421], [2.997, 3.405, 10.823], [3.56, 6.77, 12.165], [3.982, 6.292, 10.661], [4.815, 5.444, 22.732], [9.146, 5.291, 18.542], [5.262, 5.52, 17.376], [6.253, 8.947, 21.205], [10.536, 1.678, 17.314], [6.482, 1.965, 19.053], [1.416, 7.441, 17.157], [7.928, 0.148, 18.597], [2.731, 7.21, 18.62], [9.425, 7.304, 17.071], [3.735, 1.976, 18.744], [0.562, 6.206, 14.963], [2.373, 5.446, 22.681], [1.003, 1.946, 21.2], [10.065, 8.945, 22.732], [5.139, 0.196, 20.914], [4.213, 7.306, 17.165], [5.271, 1.899, 17.411], [1.322, 9.0, 19.14], [10.388, 7.196, 20.917], [9.464, 5.525, 14.017], [5.14, 7.195, 20.918], [7.888, 6.902, 14.129], [10.389, 3.696, 20.916], [10.53, 8.925, 17.586], [2.373, 1.946, 22.673], [6.564, 5.377, 19.036], [8.919, 3.694, 22.309], [6.256, 1.945, 21.21], [7.96, 3.73, 18.737], [10.065, 5.445, 22.732], [8.046, 7.106, 18.578], [3.812, 5.442, 18.823], [5.139, 3.694, 20.918], [2.414, 0.193, 20.718], [6.586, 0.181, 17.126], [1.004, 5.446, 21.206], [2.373, 8.949, 22.678], [3.667, 3.693, 22.306], [7.624, 1.948, 22.688], [7.667, 3.691, 20.725], [5.63, 8.719, 15.394], [2.588, 3.797, 18.386], [0.258, 5.67, 17.046], [7.666, 0.201, 20.725], [0.738, 3.548, 17.162], [7.666, 7.195, 20.724], [4.814, 8.945, 22.729], [3.667, 0.194, 22.304], [6.891, 3.616, 17.01], [6.253, 5.444, 21.208], [1.348, 0.119, 17.061], [3.668, 7.194, 22.307], [7.624, 8.949, 22.678], [9.044, 8.887, 19.017], [2.417, 3.697, 20.719], [8.294, 3.871, 13.628], [8.918, 7.195, 22.308], [10.067, 1.944, 22.729], [10.388, 0.195, 20.914], [1.307, 5.497, 18.955], [6.486, 8.981, 19.007], [4.814, 1.943, 22.732], [1.253, 1.854, 19.029], [0.603, 4.102, 13.685], [2.684, 0.217, 18.595], [7.624, 5.446, 22.68], [9.027, 2.015, 18.638], [4.166, 0.143, 17.048], [2.416, 7.195, 20.723], [1.004, 8.946, 21.204], [8.919, 0.195, 22.308], [7.887, 3.239, 15.292], [2.345, 5.098, 16.398], [3.874, 8.998, 18.844], [6.012, 2.491, 14.802], [3.502, 3.39, 14.412], [9.318, -0.016, 17.13], [4.85, 7.46, 12.872], [2.102, 4.744, 14.545], [6.659, 7.215, 17.19], [9.187, 2.09, 15.689], [4.328, 3.674, 17.122], [6.058, 7.225, 14.424], [5.472, 5.729, 15.267], [5.302, 8.992, 17.415]]}, "run_times": ["melt and quench of 2 cells with the learned potential PET-MAD, 64 runs (158 atoms): 1,985 to 5,702 s each on 4 vCPUs (AMD EPYC, Intel Xeon).", "r²SCAN relaxation, 128 runs (158 atoms): 85 to 743 s each on 16 vCPUs (AMD EPYC, Intel Xeon).", "HSE06 single point, 4 runs (158 atoms): 402 to 542 s each on 16 vCPUs (AMD EPYC)."]}